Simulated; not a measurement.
{"formula": "TiO2", "space_group": "Pbcn", "property": "Raman spectrum", "method": {"name": "harmonic modes at Γ, from force constants, Born charges and Raman tensors by perturbation theory in r²SCAN, with Placzek's formula for a powder's areas at 532 nm and 300 K, off resonance", "program": "The DFT code, with our own scripts for the modes, their symmetries and their areas", "known_error": "In our tests on 40 insulators, half of 110 measured Raman lines were met within 1.4%, and nine in ten within 7%; the line of largest area was the one that is measured strongest in 8 of 10 crystals (whose spectra we took from memory), and no efficiency was set against a measured one."}, "notes": ["Strongest means of largest area. Widths aren't calculated, and a narrow line may stand taller.", "Only a few kinds of bond are examined in naming a mode's motion, so it may also stretch others.", "The remaining notes are on the crystal's structure and ground state.", "A real form can lie above another if it is made at high pressure or temperature. DFT can also misrank two forms, as r²SCAN puts rutile above anatase, and hcp Co above bcc.", "In a wide-gap oxide of Ti, V, Nb, Ta, Mo or W, the gap in r²SCAN is typically 0 to 15% below the measured edge of absorption, by our tests."], "caution": "Some of these results are doubtful; see the notes after them.", "values": {"lines_allowed_by_symmetry": 18, "strongest_line_cm-1": 177, "strongest_line_percent_of_area": 19, "strongest_line_efficiency_1e-9_per_cm_per_sr": 1200, "total_efficiency_1e-9_per_cm_per_sr": 6200, "lines": [{"frequency_cm-1": 147, "symmetry": "B3g", "area_percent_of_strongest": 11, "kinetic_energy_and_motion": "Ti 96%"}, {"frequency_cm-1": 170, "symmetry": "B1g", "area_percent_of_strongest": 2, "kinetic_energy_and_motion": "Ti 94%"}, {"frequency_cm-1": 177, "symmetry": "Ag", "area_percent_of_strongest": 100, "kinetic_energy_and_motion": "Ti 89%"}, {"frequency_cm-1": 232, "symmetry": "B3g", "area_percent_of_strongest": "<1", "kinetic_energy_and_motion": "O 95%"}, {"frequency_cm-1": 295, "symmetry": "B1g", "area_percent_of_strongest": 32, "kinetic_energy_and_motion": "Ti 92%"}, {"frequency_cm-1": 320, "symmetry": "Ag", "area_percent_of_strongest": 43, "kinetic_energy_and_motion": "O 91%"}, {"frequency_cm-1": 336, "symmetry": "B1g", "area_percent_of_strongest": 11, "kinetic_energy_and_motion": "O 96%"}, {"frequency_cm-1": 346, "symmetry": "B2g", "area_percent_of_strongest": 40, "kinetic_energy_and_motion": "Ti 70%, O 30%"}, {"frequency_cm-1": 396, "symmetry": "B3g", "area_percent_of_strongest": 31, "kinetic_energy_and_motion": "O 82%, Ti 18%"}, {"frequency_cm-1": 424, "symmetry": "B2g", "area_percent_of_strongest": 16, "kinetic_energy_and_motion": "O 98%"}, {"frequency_cm-1": 429, "symmetry": "Ag", "area_percent_of_strongest": 72, "kinetic_energy_and_motion": "O 100%; stretches Ti–O"}, {"frequency_cm-1": 440, "symmetry": "B1g", "area_percent_of_strongest": 49, "kinetic_energy_and_motion": "O 92%; stretches Ti–O"}, {"frequency_cm-1": 452, "symmetry": "B3g", "area_percent_of_strongest": 10, "kinetic_energy_and_motion": "O 52%, Ti 48%; stretches Ti–O"}, {"frequency_cm-1": 529, "symmetry": "B2g", "area_percent_of_strongest": "<1", "kinetic_energy_and_motion": "O 77%, Ti 23%"}, {"frequency_cm-1": 538, "symmetry": "Ag", "area_percent_of_strongest": 65, "kinetic_energy_and_motion": "O 98%; stretches Ti–O"}, {"frequency_cm-1": 569, "symmetry": "B1g", "area_percent_of_strongest": 12, "kinetic_energy_and_motion": "O 98%; stretches Ti–O"}, {"frequency_cm-1": 625, "symmetry": "B3g", "area_percent_of_strongest": 25, "kinetic_energy_and_motion": "O 67%, Ti 33%; stretches Ti–O"}, {"frequency_cm-1": 822, "symmetry": "B2g", "area_percent_of_strongest": 5, "kinetic_energy_and_motion": "O 95%; stretches Ti–O"}], "optical_modes_by_where_symmetry_allows_them": {"Raman": "4Ag + 5B1g + 4B2g + 5B3g", "infrared": "4B1u + 3B2u + 4B3u", "neither Raman nor infrared": "4Au"}, "mean_electronic_permittivity": 6.69}, "measured": ["Measured on TiO2 (rutile, P42/mnm): electronic permittivity 7.37 (weighted mean over directions).", "Measured on TiO2 (P42/mnm): electronic permittivity 6.34 (average over crystal directions)."], "structure": {"cell": {"a": 4.545, "b": 5.513, "c": 4.894}, "sites": [["Ti", "4c", 0, 0.1757, 0.25], ["O", "8d", 0.2289, 0.1182, 0.5808]], "relaxed_in": "r²SCAN", "starting_structure": "a measured one from the Crystallography Open Database"}, "ground_state": {"method": "r²SCAN", "program": "dft", "energy_above_hull_meV_per_atom": 8, "magnetic_order": "none"}, "notes_on_the_results": {"notes": ["The line at 429 cm⁻¹ is 72% as strong as the strongest, so the calculation's error could make them change places.", "In the vibration at 177 cm⁻¹, with the largest move of an atom taken as 0.1 Å, the first-order changes of length include −0.03 to +0.06 Å for Ti–O (1.87 to 2.10 Å long, and changing most at 2.10).", "A separate calculation of its harmonic spectrum, by frozen waves, found no imaginary mode at its own wavevectors.", "The remaining notes are on the crystal's structure and ground state.", "The crystal lies 8 meV per atom above another structure of this formula, a measured one (COD 7206075) in space group I4_1/amd."]}, "run_times": {"this_property": ["r²SCAN DFPT Γ-point phonons, permittivity and Born charges with their ground state (12 atoms, 72 k-points, further k-points of its own for the field's response): 19 s on 16 vCPUs (AMD EPYC).", "r²SCAN DFPT Raman tensors and χ⁽²⁾ with their ground state (12 atoms, 48 k-points, 80-point k-mesh for the density and further k-points of its own for the field's response): 32 s on 16 vCPUs (AMD EPYC).", "Together these used 14 vCPU-minutes."]}}